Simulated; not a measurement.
{"material": "amorphous Ge₂₁Sn₁₂Se₆₇", "nominal_atomic_percent": {"Ge": 21.0, "Se": 67.0, "Sn": 12.0}, "how_its_cells_were_made": "A learned potential (a NEP) cooled 6 melts of about 100 atoms (starting temperature 1200 K) at 0.7 K/ps, under 0.3 GPa, and another, PET-MAD, annealed them. VASP, in r²SCAN+rVV10 without spin, then relaxed each glass's atoms and volume at 0 K. The melts were cooled under a load, which was chosen to bring six trial glasses near their measured densities. So fast a quench leaves more disorder than a real glass has, and the composition may really crystallise or unmix.", "cell": "Number 2 of 6. One cell's values scatter about the glass's.", "atoms_in_the_cell": {"Ge": 21, "Se": 67, "Sn": 12}, "structure": {"method": "A learned potential's quench, last relaxed in r²SCAN+rVV10 by our DFT code.", "cubic_cell_side_angstrom": 14.606, "positions_angstrom": {"Ge": [[12.89, 11.14, 5.32], [10.0, 3.37, 2.58], [4.05, 12.47, 8.39], [13.75, 5.97, 12.11], [3.77, 9.4, 8.46], [12.39, 5.02, 7.42], [8.47, 8.05, 11.64], [1.64, 7.25, 10.62], [10.33, 2.24, 13.77], [6.36, 0.25, 6.69], [9.56, 12.84, 5.7], [4.04, 7.76, 1.09], [7.64, 10.99, 13.4], [0.67, 4.2, 4.98], [11.71, 14.6, 10.91], [13.8, 10.75, 1.76], [4.97, 12.72, 0.68], [9.23, 9.83, 4.3], [0.85, 13.59, 10.11], [3.48, 5.71, 3.41], [0.89, 7.66, 14.46]], "Se": [[7.75, 2.84, 2.9], [4.08, 3.71, 12.02], [0.78, 5.04, 10.63], [9.87, 10.22, 13.83], [13.36, 14.3, 9.1], [0.44, 12.16, 0.12], [11.78, 12.03, 1.84], [6.12, 0.13, 1.21], [6.28, 13.29, 8.45], [11.75, 12.72, 12.33], [6.72, 5.31, 1.07], [5.94, 2.55, 7.25], [7.63, 12.99, 12.13], [13.54, 1.29, 0.23], [2.6, 5.8, 1.19], [10.05, 0.31, 0.52], [3.69, 10.91, 6.63], [2.61, 1.36, 0.69], [14.19, 10.76, 7.21], [6.46, 10.9, 0.85], [8.59, 12.05, 3.72], [3.62, 7.69, 11.87], [13.91, 5.34, 14.28], [9.53, 11.14, 7.39], [5.02, 1.54, 11.85], [0.27, 14.36, 3.81], [6.05, 7.26, 14.51], [3.58, 12.37, 2.57], [10.15, 5.43, 3.78], [1.52, 2.53, 6.47], [2.79, 9.53, 0.3], [11.89, 13.33, 5.57], [3.8, 12.52, 13.23], [7.62, 5.91, 11.05], [11.2, 1.65, 3.75], [12.03, 2.16, 11.98], [0.51, 11.37, 10.64], [8.66, 0.42, 6.11], [0.46, 3.73, 2.66], [6.78, 5.9, 5.52], [4.64, 14.48, 5.1], [9.87, 0.2, 9.58], [4.05, 4.33, 9.74], [2.56, 14.3, 8.59], [11.58, 9.42, 4.31], [4.73, 7.74, 3.4], [10.96, 4.08, 0.52], [0.83, 0.58, 11.87], [8.43, 8.67, 2.43], [13.29, 7.13, 8.15], [13.01, 4.82, 5.15], [5.68, 8.01, 8.21], [14.47, 8.31, 11.85], [11.44, 5.59, 11.55], [9.5, 7.92, 13.77], [10.06, 5.59, 7.61], [4.01, 10.97, 10.22], [1.79, 8.1, 8.42], [8.21, 9.46, 6.41], [12.77, 3.01, 8.53], [9.92, 9.13, 10.08], [8.15, 2.5, 12.88], [0.22, 10.85, 3.89], [1.99, 6.15, 5.17], [6.7, 9.62, 11.7], [13.42, 8.62, 0.87], [4.43, 3.51, 3.4]], "Sn": [[7.77, 0.19, 13.9], [12.75, 11.5, 9.3], [11.14, 7.03, 9.46], [12.68, 13.51, 14.6], [3.08, 0.33, 13.01], [13.54, 1.67, 2.76], [8.38, 3.76, 5.52], [3.93, 2.32, 5.58], [7.71, 6.33, 3.21], [1.67, 13.84, 1.76], [10.37, 2.99, 9.78], [5.26, 6.54, 10.25]]}}, "density": {"method": "The volume that VASP's r²SCAN+rVV10 gave after the learned potential's quench.", "known_error": "It was about 4% under the measured density in 32 chalcogenide glasses and films.", "g_per_cm3": 4.39}, "thermal_conductivity": {"method": "Calculated by the harmonic theory of Allen and Feldman, in r²SCAN+rVV10 without spin, by our plane-wave PAW DFT code. That relaxed the cell's atoms again at its volume, to 0.003 eV/Å, and found its force constants by perturbation theory, at 300 eV and Γ. They were interpolated to 4×4×4 wavevectors, with the long-ranged forces of the Born charges. A mode's diffusivity sums its couplings to the others by the heat flux, and we gave that sum's delta function a Gaussian's standard deviation of 0.39 meV, which is four spacings of the lower half of the modes. The modes have Bose–Einstein statistics, and the structure is frozen at every temperature. Anharmonicity, the long free paths of sound waves, any electrons' heat and a film's interfaces are left out.", "known_error": "It usually reads low, and it failed its check on changes. For about 35 chalcogenide glasses and films at room temperature, it gave a median of about 0.75 of the measured value, and 0.6 to 1.15 for eight in ten. Most bulk selenides read about 0.7, as did Ge₂Sb₂Te₅, the best-measured film, while one laboratory's films and two Te-rich glasses mostly read high. It followed the changes among bulk Ge–Ga–Se glasses, but among like tellurides it did worse than assuming none. Other temperatures are unchecked, and many such glasses soften or crystallise below 600 K.", "at_300_k_w_per_m_k": 0.142, "along_x_y_and_z_at_300_k_w_per_m_k": [0.164, 0.138, 0.123], "by_temperature_w_per_m_k": {"100 K": 0.128, "150 K": 0.135, "200 K": 0.139, "250 K": 0.141, "300 K": 0.142, "400 K": 0.143, "500 K": 0.143, "600 K": 0.144}}, "dielectric_response": {"method": "Perturbation theory in r²SCAN+rVV10 by our DFT code, on one shifted k-point, with the ions' part from the harmonic modes at Γ. One soft mode can dominate that part in a cell.", "known_error": "These weren't checked against measurements, and defect levels in a quenched cell's gap can inflate them. In 99 chalcogenide cells the electronic constant was a median 6% above that of a method in VASP, and the static one 9%.", "electronic_dielectric_constant": 6.7, "static_dielectric_constant": 10.5, "mean_born_charges_e": {"Ge": 2.44, "Se": -1.26, "Sn": 2.77}}, "run_times": ["r²SCAN+rVV10 relaxation, perturbation theory with a field and Allen–Feldman sums in our DFT code (100 atoms): 1,147 s on 16 vCPUs (AMD EPYC)."]}